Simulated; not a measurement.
{"formula": "La3Mg3Pt2Au", "space_group": "P-62m", "property": "plasma frequency and Fermi velocity", "method": {"name": "r²SCAN", "program": "The DFT code and BoltzTraP2 26.3.1", "known_error": "In our tests on 28 metals, its plasma frequencies missed the measured ones by 13% in the median and were mostly too high, most of all in the magnets Fe and FeSn, at 1.7 and 2.6 times the measured."}, "notes": ["BoltzTraP2 interpolated the bands from 528 irreducible k-points. The sums over the Fermi surface are at 300 K, without spin–orbit coupling. The plasma frequency is Drude's, unscreened. All electrons are taken to have one mean free path λ, which isn't calculated. Correlations that make electrons heavier are left out."], "structure": {"cell": {"a": 7.726, "c": 4.18}, "sites": [["La", "3f", 0.4213, 0, 0], ["Mg", "3g", 0.7611, 0, 0.5], ["Pt", "2d", "1/3", "2/3", 0.5], ["Au", "1a", 0, 0, 0]], "relaxed_in": "r²SCAN", "starting_structure": "a calculated one from the Open Quantum Materials Database"}, "values": {"plasma_frequency_eV": 3.38, "rms_fermi_velocity_1e5_m_per_s": 3.78, "resistivity_times_mean_free_path_1e-16_ohm_m2": 17.5, "lowest_plasma_frequency_eV": 2.83, "highest_plasma_frequency_eV": 4.27, "resistivity_times_mean_free_path_along_best_axis_1e-16_ohm_m2": 11.5, "resistivity_times_mean_free_path_along_worst_axis_1e-16_ohm_m2": 23.7}, "ground_state": {"method": "r²SCAN", "program": "dft", "energy_above_hull_meV_per_atom": 0, "magnetic_order": "none"}, "notes_on_the_results": {"notes": ["The plasma frequency is 2.83 eV in the ab plane and 4.27 along c, with a root mean square of 3.38. On their own k-mesh, these sums have 0.74 states per eV and atom at the Fermi level.", "The resistivity times λ is 23.7 × 10⁻¹⁶ Ω m² in the ab plane and 11.5 along c, with a harmonic mean of 17.5."]}, "run_times": {"this_property": ["r²SCAN single point with band energies (9 atoms, 250 k-points, bands at 42 k-points): 23 s on 4 vCPUs (AMD EPYC).", "r²SCAN single point with band energies, 6 runs (9 atoms, 250 k-points): from 12 s (bands at 108 k-points) to 30 s (bands at 320 k-points) on 16 vCPUs (AMD EPYC), summing to 2.4 min.", "BoltzTraP2, band interpolation and Boltzmann transport, 4 runs (9 atoms): from 4 s (6 bands, 42 irreducible k-points) to 9 s (7 bands, 528 irreducible k-points) on 4 vCPUs (AMD EPYC), summing to 25 s.", "Together these used 41 vCPU-minutes."]}}